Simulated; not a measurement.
{"formula": "ScMgPtAg", "space_group": "F-43m", "property": "orbital make-up of the electronic states", "method": {"name": "r²SCAN, with Löwdin's projections of the states", "program": "our DFT code", "known_error": "In our tests on 61 crystals, our DFT code and VASP agreed within 0.05 eV on a centre and 1 point on a share nine times in ten, but another choice of orbitals often changes a share by 10 to 60% of itself, and typically moves a centre by 0.1 eV, or by 0.3 for an early metal's d and 0.7 for a metal's p."}, "notes": ["Our DFT code projects the states on free atoms' orbitals, made orthogonal by Löwdin's method, and our own script averages over energy, so counts and shares are approximate.", "A shell's centre is the mean energy of the middle 80% of its filled states, over all its element's atoms, and its marks are the means around their 10% and 90% points. Its count includes its share of the bonds, so a formally empty shell has one too.", "Energies are from the Fermi level, and states are counted down to −12 eV, or −17 for Sc 3d. A shell may have gaps between its marks, so its centre is a mean and needn't be a level. Weight in a distant band can pull a mark far out, and the centre too.", "Densities of states are of both spins, and are converged to about 5%, except beside narrow peaks and in dips. Those at the Fermi level are averaged over about 0.1 eV, so beside a steep edge they take in its tail.", "The d shell of Sc is wide enough to take in part of the neighbours' states, so its weight in the filled states and at the Fermi level can be too high.", "These states are calculated without spin–orbit coupling, which would split Pt 5d."], "caution": "Some of these results are doubtful; see the notes after them.", "values": {"filled_shells": {"Sc 3d": {"electrons_per_atom": 1.9, "centre_eV": -2.41, "lower_mark_eV": -5.5, "upper_mark_eV": -0.2}, "Pt 5d": {"electrons_per_atom": 9.2, "centre_eV": -3.39, "lower_mark_eV": -4.6, "upper_mark_eV": -2.5}, "Ag 4d": {"electrons_per_atom": 9.8, "centre_eV": -5.56, "lower_mark_eV": -6.0, "upper_mark_eV": -4.4}}, "states_at_the_fermi_level_per_eV_per_atom": 0.54, "mean_states_per_eV_per_atom_in_ranges_from_the_fermi_level": {"−1.5 to 0 eV": 0.39, "−0.3 to 0 eV": 0.59, "0 to 0.3 eV": 0.51, "0 to 1.5 eV": 0.44}, "shares_at_the_fermi_level_percent": {"Sc 3d": 47, "Pt 5d": 9, "Ag 4d": 2, "the rest": 41}, "states_at_the_fermi_level_per_eV_per_atom_of_its_element": {"Sc 3d": 1.02, "Pt 5d": 0.2, "Ag 4d": 0.053}}, "structure": {"cell": {"a": 6.553}, "sites": [["Sc", "4a", 0, 0, 0], ["Mg", "4b", 0.5, 0.5, 0.5], ["Pt", "4c", 0.25, 0.25, 0.25], ["Ag", "4d", 0.75, 0.75, 0.75]], "relaxed_in": "r²SCAN", "starting_structure": "a calculated one from the Open Quantum Materials Database"}, "ground_state": {"method": "r²SCAN", "program": "our DFT code", "energy_above_hull_meV_per_atom": 41, "magnetic_order": "none"}, "notes_on_the_results": {"notes": ["Within 1.5 eV of the Fermi level the density of states, per eV and atom and averaged over about 0.1 eV, is highest (0.63) at +0.80 eV. It stays above half of that from −0.78 to +1.03 eV. Within 1.5 eV of the Fermi level it is lowest (0.20) at +1.20 eV.", "The rest of the states lies in shells that aren't named, such as most elements' outer s, or in no orbital, as between the atoms. At the Fermi level it is so large that the named shells are a poor description. Most metals' empty p shells aren't projected on, so their neighbours' counts and shares take in part of that weight."]}, "run_times": {"this_property": ["Our DFT code, r²SCAN single point with density of states (4 atoms, 9×9×9 k-mesh, 17×17×17 k-mesh for the density of states): 19 s on 4 vCPUs (AMD EPYC)."]}}